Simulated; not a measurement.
{"formula": "Ca4As2S", "space_group": "I-42d", "property": "Pockels effect", "method": {"name": "r²SCAN perturbation theory for χ⁽²⁾, the Raman tensors, the Born charges and the vibrations at Γ, in a clamped cell at 0 K and at low optical frequency", "program": "The DFT code, with our own scripts for combining those by Veithen, Gonze and Ghosez's formula", "known_error": "In our tests on ten bulk crystals with gaps over 1.5 eV in r²SCAN, a main entry was typically 16% from the measured one and 0.6 to 1.3 times it, but three or four times off against films of AlN and GaN, and other entries were rougher."}, "notes": ["r is in Voigt's notation, with x, y and z along a, b and c. Symmetry gives the entries that aren't listed, and all change sign in the inverted crystal.", "Each largest value is over all polarisations of the light and directions of the field. The field's sense, which isn't given, is the one that makes r positive, and its parts' signs follow that.", "A field E changes the refractive index n by −n³rE/2.", "A direction in square brackets is a lattice vector's.", "The remaining notes are on the crystal's structure and ground state.", "The gap in r²SCAN is typically 20 to 30% too narrow, by our tests."], "values": {"largest_r_pm_per_V": 1.37, "largest_n3r_pm_per_V": 26.5, "largest_n3r_over_the_permittivity_along_the_field_pm_per_V": 1.43, "of_the_largest_r": {"light_polarised": "along [111]", "field": "along [111]", "electrons_part_pm_per_V": 0.35, "ions_part_pm_per_V": 1.02, "clamped_permittivity_along_the_field": 19.4, "vibrations_that_give_most": [{"frequency_cm-1": 120, "part_pm_per_V": 0.37, "kinetic_energy": "69% on As and 27% on Ca"}, {"frequency_cm-1": 107, "part_pm_per_V": 0.26, "kinetic_energy": "71% on Ca and 27% on S"}]}, "of_the_largest_n3r_over_the_permittivity": {"light_polarised": "at θ = 49° from z and φ = 45° from x", "field": "at θ = 71° from z and φ = 45° from x", "refractive_index": 2.687, "r_pm_per_V": 1.33, "electrons_part_pm_per_V": 0.34, "ions_part_pm_per_V": 0.99, "clamped_permittivity_along_the_field": 18.0, "vibrations_that_give_most": [{"frequency_cm-1": 120, "part_pm_per_V": 0.45, "kinetic_energy": "69% on As and 27% on Ca"}]}, "r_pm_per_V": {"r63": -1.19, "r41": -1.19}, "electrons_parts_pm_per_V": {"r63": -0.31, "r41": -0.3}, "ions_parts_pm_per_V": {"r63": -0.89, "r41": -0.89}, "refractive_indices_for_light_polarised": {"across c": 2.674, "along c": 2.705}}, "structure": {"cell": {"a": 8.803, "c": 8.877}, "sites": [["Ca", "16e", 0.0694, 0.1849, 0.3102], ["As", "8d", 0.3679, 0.25, 0.125], ["S", "4a", 0, 0, 0]], "relaxed_in": "r²SCAN", "starting_structure": "a calculated one from the Alexandria database"}, "ground_state": {"method": "r²SCAN", "program": "dft", "energy_above_hull_meV_per_atom": 17, "magnetic_order": "none"}, "notes_on_the_results": {"notes": ["The electrons' response keeps r²SCAN's own gap, which is about 2.0 eV on its k-mesh, though a mesh can miss the band edges. The cell is clamped, as above its acoustic resonances, so the part that a piezoelectric strain adds is left out.", "The product n³r is largest for about the same light and field as r."]}, "run_times": {"this_property": ["r²SCAN DFPT Raman tensors and χ⁽²⁾ with their ground state (14 atoms, 3×3×3 k-mesh, 4×4×4 k-mesh for the density and further k-points of its own for the field's response): 1.9 min on 16 vCPUs (Intel Xeon).", "r²SCAN DFPT Γ-point phonons, permittivity and Born charges with their ground state (14 atoms, 45 k-points, further k-points of its own for the field's response): 41 s on 16 vCPUs (AMD EPYC).", "Together these used 41 vCPU-minutes."]}}